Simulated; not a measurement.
{"formula": "Fe4Rh2GaSi", "space_group": "P-4m2", "property": "magnetocrystalline anisotropy and orbital moments", "method": {"name": "r²SCAN with spin–orbit coupling, in the projected form, by second variation, summed by tetrahedra, without the spins' canting", "program": "dft", "known_error": "On 20 ferromagnetic metals in our tests, given their measured structures and orders, it had the measured easy direction for 16 and the anisotropy constant within a factor of two for 10, but another order can reverse its sign. r²SCAN has no unique form for spins that can tilt. On 60 random magnets with small cells, in the DFT code but with smearing, older PAW data and coarser k-meshes, the spin–orbit part in its multicollinear form, which we trust less, differed from the projected form's by a median of 21%, and had the other sign for 6."}, "notes": ["The anisotropy field is 2K/M, the magnetic hardness is √(K/μ₀M²), and the bound on the energy product is for a coercivity as large as that field.", "The anisotropy is for 0 K, and includes the dipolar energy. We haven't tested the orbital moments against measurements.", "An element's sites are numbered as they come in the structure.", "The remaining notes are on the crystal's structure and ground state.", "r²SCAN puts the magnetic metals Cr, Fe and Co too low in energy beside many of their compounds, so one that has been made can seem unstable, most of all where that element is among its competing phases.", "r²SCAN can give a metal moments that are too large, or that the real one lacks, and can choose the wrong order."], "structure": {"cell": {"a": 4.119, "c": 5.832}, "sites": [["Fe", "1a", 0, 0, 0], ["Fe", "1c", 0.5, 0.5, 0.5], ["Fe", "2g", 0, 0.5, 0.2555], ["Rh", "2g", 0, 0.5, 0.7413], ["Ga", "1b", 0.5, 0.5, 0], ["Si", "1d", 0, 0, 0.5]], "relaxed_in": "r²SCAN", "starting_structure": "a calculated one from the Open Quantum Materials Database"}, "values": {"anisotropy_constant_MJ_per_m3": 0.13, "anisotropy_energy_meV_per_magnetic_atom": 0.02, "easy_axis": "c", "direction_is_clear_of_the_k_point_error": true, "anisotropy_field_T": 0.26, "magnetic_hardness_parameter": 0.32, "bound_on_the_energy_product_kJ_per_m3": 207, "spin_magnetisation_T": 1.26, "orbital_moments_μB": {"spins along c": {"Fe1": 0.051, "Fe2": 0.049, "Fe3": 0.041, "Rh": 0.014}, "spins along a": {"Fe1": 0.051, "Fe2": 0.047, "Fe3": 0.044, "Rh": 0.016}}}, "ground_state": {"method": "r²SCAN", "program": "dft", "energy_above_hull_meV_per_atom": 66, "magnetic_order": "ferromagnetic"}, "notes_on_the_results": {"notes": ["Spin–orbit coupling is added to the collinear state by second variation. In r²SCAN the spin moments within atomic spheres are Fe1 3.02, Fe2 2.95, Fe3 2.29, Rh 0.39, Ga −0.07, Si −0.07 μB. The magnetic atoms are taken to be those of Fe1, Fe2 and Fe3.", "The easy axis is c. Spins at right angles to it, along a, cost 0.0202 meV per magnetic atom more, so K = 0.131 MJ/m³, to within about 0.044 from the k-points and how they are summed.", "In meV per magnetic atom, the energy along a less that along c is made of +0.0079 from spin–orbit coupling in second variation with smearing, +0.0124 from removing the smearing and −0.0001 from the dipolar fields between the atoms (without a sample's shape). Half the change in each element's spin–orbit energy is Fe −0.0010, Rh +0.0056, Ga +0.0028, Si −0.0004. That splits what two elements cause together equally between them, and would add up to the first part if second order were exact. The shares leave out what removing the smearing adds, so they are at best a rough guide to which element causes the anisotropy.", "Orbital moments are means over a site's atoms, projected on orthogonalised (Löwdin) atomic orbitals, in second variation, and positive where parallel to the atom's spin.", "The dipolar part is summed over the spin density of the run without spin–orbit coupling. It leaves out each atom's field on itself, taking an atom to be all the points that lie nearest to it.", "In its projected form, r²SCAN sees the spin density only along the direction that is being tested, so a tilt of the spins away from that direction has no exchange field. Symmetry lets the spins cant when they lie along some of these directions. The projected form leaves out the energy of that canting, which can exceed the whole anisotropy, and reverse its sign.", "The finest k-mesh has 15,309 points. The directions' energies are summed on it by tetrahedra, which have no smearing but converge more slowly with the k-mesh. The density, the spin and orbital moments and the elements' shares have a Gaussian smearing of 0.1 eV. The PAW data and the cutoff, of 561 eV, are the defaults of the DFT code."]}, "run_times": {"this_property": ["r²SCAN single point (8 atoms, 567 k-points, spin-polarised): 32 s on 4 vCPUs (Intel Xeon).", "NumPy and SciPy, dipolar sum over the spin density: 4 s on 4 vCPUs (Intel Xeon).", "r²SCAN single point with force-theorem magnetic anisotropy, continued from the converged state, 2 runs (8 atoms, 567 k-points, spin-polarised): 5.2 min (4,536-point k-mesh for the non-self-consistent bands) and 11 min (15,309-point k-mesh for the non-self-consistent bands) on 4 vCPUs (Intel Xeon).", "Together these used 67 vCPU-minutes."]}}